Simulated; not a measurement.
{"formula": "FrCmTe2", "space_group": "R-3m", "property": "relaxed structure and formation energy", "method": {"name": "r²SCAN+rVV10", "program": "dft", "known_error": "On compounds of Pa to Cm in our tests, with or without rVV10, it missed over 50 measured formation enthalpies by 0.07 to 0.08 eV per atom and 147 volumes by 2.2% on average."}, "notes": ["DFT took every step of the relaxation. No distortion of lower symmetry was looked for, except any that an order of spins or orbitals brings, so the crystal may be unstable against one.", "The values with spin–orbit coupling rest on a further run, with no atom moved and the spins started along c. All the others leave it out. With Pa to Cm we haven't tested the coupling's effect on the formation energy against measurement, and it can differ much between functionals and between programs.", "The hull is built from a list of measured and predicted phases of these elements, in the same method. Most of those were relaxed by a learned potential and then loosely by DFT, which in a few left the potential's cell as it was.", "The density takes Cm's mass number as 247.", "Nearly all the compounds of Cm and Fr from which the hull is built are copies of like elements' compounds, so a missing competing phase is likelier than usual.", "Francium and curium have no stable isotopes, so this crystal is radioactive.", "Its gap is called direct or indirect in the zone of the magnetic cell, which is twice as large as the crystal's primitive cell and folds its bands.", "The gap in r²SCAN+rVV10 is typically 20 to 30% too narrow, by our tests.", "With spin–orbit coupling a gap in r²SCAN+rVV10 is usually too narrow, so it needn't be nearer the real one than the gap without.", "r²SCAN+rVV10 can choose the wrong magnetic order, or give one to a crystal that really has none."], "caution": "Some of these results are doubtful; see the notes after them.", "values": {"formation_energy_eV_per_atom": -1.541, "energy_above_hull_meV_per_atom": 0, "band_gap_eV": 1.64, "gap_is_direct": false, "least_direct_gap_eV": 1.71, "density_g_per_cm3": 7.32, "volume_Å3_per_atom": 41.15, "magnetic_order": "antiferromagnetic", "kind_of_order_is_decided_in_this_method": true, "net_moment_μB_per_formula_unit": 0.0, "formation_energy_with_spin_orbit_eV_per_atom": -1.523, "band_gap_with_spin_orbit_eV": 1.37, "dimensions_of_bonding": 3, "is_polar": false, "nearest_neighbours_Å": {"Cm–Te": 3.16, "Fr–Te": 3.86}, "neighbours": {"Fr": "6 Te at 3.86 Å", "Cm": "6 Te at 3.16 Å [CmTe₆ octahedron, angles 87 to 93°]", "Te": "3 Cm at 3.16 Å and 3 Fr at 3.86 Å"}, "lowest_mixture_of_other_formulas": [{"formula": "Fr3Cm7Te12", "space_group": "Pmn2_1", "share_of_atoms": 0.786, "formation_energy_eV_per_atom": -1.547, "structure_is_by_analogy": true}, {"formula": "Fr2Te", "space_group": "Pnma", "share_of_atoms": 0.214, "formation_energy_eV_per_atom": -1.177, "structure_is_by_analogy": true}], "energy_above_that_mixture_meV_per_atom": -73}, "structure": {"cell": {"a": 4.585, "c": 27.121}, "sites": [["Fr", "3a", 0, 0, 0], ["Cm", "3b", 0, 0, 0.5], ["Te", "6c", 0, 0, 0.23]], "relaxed_in": "r²SCAN+rVV10", "before_relaxation": {"source": "a guess, made by putting other elements into another crystal's structure, with its cell estimated from like compounds, by learned potentials and a fit to DFT's volumes", "space_group": "R-3m", "cell": {"a": 4.696, "c": 26.67}, "sites": [["Fr", "3a", 0, 0, 0], ["Cm", "3b", 0, 0, 0.5], ["Te", "6c", 0, 0, 0.2308]]}}, "notes_on_the_results": {"notes": ["Through its 6 Te, Cm shares edges with 6 Cm. That count leaves out Fr.", "The formation energy is relative to bcc Fr (a calculated form, as the solid has never been made), antiferromagnetic distorted double hcp Cm and trigonal Te.", "Another structure of this formula, one built by analogy with a form of CsPuTe₂, in space group P6_3/mmc, lies 2 meV per atom below the crystal, which counts as a tie, and has nearly the same volume.", "The relaxed crystal is itself among the listed phases, one built by analogy with a form of CsNdTe₂."]}, "run_times": {"relaxation_and_ground_state": ["r²SCAN+rVV10 single point, 7 runs (spin-polarised): from 10 s (4 atoms, 64 k-points, light settings) to 41 s (4 atoms, 50 k-points) on 4 vCPUs, summing to 2.4 min.", "r²SCAN+rVV10 relaxation (4 atoms, 50 k-points, spin-polarised, 6 steps): 68 s on 4 vCPUs (AMD EPYC).", "r²SCAN+rVV10 relaxation, 2 runs (spin-polarised, 4 steps): 47 s (4 atoms, 256 k-points) and 87 s (8 atoms, 128 k-points) on 16 vCPUs.", "r²SCAN+rVV10 single point with band energies, 2 runs (8 atoms, 128 k-points, spin-polarised): 38 s (bands at 25 k-points) and 50 s (bands at 85 k-points) on 16 vCPUs (AMD EPYC).", "r²SCAN+rVV10 single point with band energies (8 atoms, 25 k-points, bands at 11 k-points, spin-polarised): 65 s on 4 vCPUs (AMD EPYC).", "r²SCAN+rVV10+SOC single point with band energies, 2 runs (8 atoms, 25 k-points): 79 s (bands at 11 k-points) and 3.6 min (with a search for the band edges over many further k-points) on 16 vCPUs (AMD EPYC).", "Together these used 2.6 vCPU-hours."]}}